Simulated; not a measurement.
{"formula": "MnCu2Au2", "space_group": "C2/m", "property": "relaxed structure and formation energy", "method": {"name": "r²SCAN", "program": "our DFT code", "known_error": "On magnetic metals in our tests, it missed measured formation enthalpies by 0.08 eV per atom and volumes by 2% on average. Its competing phases and elements may have used any of our builds. Put on one zero, their energies agreed within 0.13 meV per atom in nine of ten, but about one magnetic run in fifty ended in another state."}, "notes": ["A learned potential took the relaxation's first steps, and DFT finished it. No distortion of lower symmetry was looked for, except any that an order of spins or orbitals brings, so the crystal may be unstable against one.", "The values with spin–orbit coupling rest on a further run, with no atom moved and the spins started along c. All the others leave it out. In our tests on six compounds, our DFT code and VASP differed by 0.01 eV per atom on average in the coupling's effect on the formation energy.", "The hull is built from a list of measured and predicted phases of these elements, in the same method. Most of those were relaxed by a learned potential and then loosely by DFT, which in a few left the potential's cell as it was.", "In our tests the cohesive energies of 22 transition metals missed by 0.4 eV per atom on average, and a compound carries its elements' errors in proportion.", "The states at the Fermi level are averaged over about 0.1 eV.", "The formation energy is relative to antiferromagnetic δ-Mn (lower in r²SCAN than its usual form), fcc Cu and fcc Au.", "Our list of phases has no other structure of this formula, so none was compared.", "r²SCAN can give a metal moments that are too large, or that the real one lacks, and can choose the wrong order."], "structure": {"cell": {"a": 8.663, "b": 3.85, "c": 6.163, "beta": 134.56}, "sites": [["Mn", "2a", 0, 0, 0], ["Cu", "4i", 0.1972, 0, 0.5929], ["Au", "4i", 0.4117, 0, 0.2053]], "relaxed_in": "r²SCAN", "before_relaxation": {"source": "a calculated one from the Alexandria database", "space_group": "C2/m", "cell": {"a": 8.8, "b": 3.851, "c": 6.229, "beta": 134.67}, "sites": [["Mn", "2a", 0, 0, 0], ["Cu", "4i", 0.2006, 0, 0.5955], ["Au", "4i", 0.4108, 0, 0.2045]]}}, "values": {"formation_energy_eV_per_atom": -0.145, "energy_above_hull_meV_per_atom": 35, "cohesive_energy_eV_per_atom": 3.72, "band_gap_eV": 0.0, "states_at_fermi_level_per_eV_per_atom": 0.3, "unenhanced_sommerfeld_coefficient_mJ_per_K2_per_mol_of_atoms": 0.71, "density_g_per_cm3": 13.06, "volume_Å3_per_atom": 14.65, "magnetic_order": "ferromagnetic", "kind_of_order_is_decided_in_this_method": true, "net_moment_μB_per_formula_unit": 4.24, "formation_energy_with_spin_orbit_eV_per_atom": -0.161, "band_gap_with_spin_orbit_eV": 0.0, "states_at_fermi_level_with_spin_orbit_per_eV_per_atom": 0.3, "dimensions_of_bonding": 3, "is_polar": false, "nearest_neighbours_Å": {"Cu–Au": 2.67, "Mn–Au": 2.69}, "neighbours": {"Mn": "6 Au (4 at 2.69 and 2 at 2.83 Å) and 6 Cu (2 at 2.74 and 4 at 2.77 Å) [cuboctahedron]", "Cu": "6 Au at 2.67 to 2.80 Å, 3 Cu (2 at 2.71 and 1 at 2.74 Å) and 3 Mn (1 at 2.74 and 2 at 2.77 Å) [cuboctahedron]", "Au": "6 Cu at 2.67 to 2.80 Å, 3 Mn (2 at 2.69 and 1 at 2.83 Å) and 3 Au (1 at 2.78 and 2 at 2.83 Å) [cuboctahedron]"}, "shortest_distances_of_other_pairs_Å": {"Mn–Mn": 3.85}, "lowest_mixture_of_other_formulas": [{"formula": "MnAu2", "space_group": "I4/mmm", "share_of_atoms": 0.6, "formation_energy_eV_per_atom": -0.299, "structure_is_from": "the Materials Project"}, {"formula": "Cu", "share_of_atoms": 0.4}], "energy_above_that_mixture_meV_per_atom": 35}, "run_times": {"relaxation_and_ground_state": ["The learned potential PET-OMat, first guess at the structure, which DFT may not use (5 atoms): 9 s on 4 vCPUs (AMD EPYC).", "Our DFT code, r²SCAN single point, 5 runs (5 atoms, spin-polarised): from 11 s (144 k-points) to 20 s (700 k-points, light settings) on 4 vCPUs (AMD EPYC), summing to 86 s.", "Our DFT code, r²SCAN single point, 10 runs (spin-polarised): from 9 s (10 atoms, 320 k-points, light settings) to 33 s (20 atoms, 320 k-points) on 16 vCPUs (AMD EPYC), summing to 3.1 min.", "Our DFT code, r²SCAN relaxation, 6 runs (spin-polarised): from 12 s (5 atoms, 500 k-points, 5 steps) to 68 s (20 atoms, 320 k-points, 4 steps) on 16 vCPUs (AMD EPYC), summing to 3.2 min.", "Our DFT code, r²SCAN single point with band energies (5 atoms, 1,215 k-points, bands at 807 k-points, spin-polarised): 19 s on 16 vCPUs (AMD EPYC).", "Our DFT code, r²SCAN single point with density of states (5 atoms, 300 k-points, 2,400-point k-mesh for the density of states, spin-polarised): 10 s on 16 vCPUs (AMD EPYC).", "Our DFT code, r²SCAN+SOC single point with density of states (5 atoms, 300 k-points, 2,400-point k-mesh for the density of states): 45 s on 16 vCPUs (AMD EPYC).", "Together these used 2.1 vCPU-hours."]}}